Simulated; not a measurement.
{"formula": "YMgB4", "space_group": "Pbam", "property": "orbital make-up of the electronic states", "method": {"name": "r²SCAN, with Löwdin's projections of the states", "program": "our DFT code", "known_error": "In our tests on 61 crystals, our DFT code and VASP agreed within 0.05 eV on a centre and 1 point on a share nine times in ten, but another choice of orbitals often changes a share by 10 to 60% of itself, and typically moves a centre by 0.1 eV, or by 0.3 for an early metal's d and 0.7 for a metal's p."}, "notes": ["Our DFT code projects the states on free atoms' orbitals, made orthogonal by Löwdin's method, and our own script averages over energy, so counts and shares are approximate.", "A shell's centre is the mean energy of the middle 80% of its filled states, over all its element's atoms, and its marks are the means around their 10% and 90% points. Its count includes its share of the bonds, so a formally empty shell has one too.", "Energies are from the Fermi level, and states are counted down to −17 eV. A shell may have gaps between its marks, so its centre is a mean and needn't be a level. Weight in a distant band can pull a mark far out, and the centre too.", "Densities of states are of both spins, and are converged to about 5%, except beside narrow peaks and in dips. Those at the Fermi level are averaged over about 0.1 eV, so beside a steep edge they take in its tail.", "The rest of the states lies in shells that aren't named, such as most elements' outer s, or in no orbital, as between the atoms. Most metals' empty p shells aren't projected on, so their neighbours' counts and shares take in part of that weight.", "The d shell of Y is wide enough to take in part of the neighbours' states, so its weight in the filled states and at the Fermi level can be too high."], "values": {"filled_shells": {"Y 4d": {"electrons_per_atom": 2.0, "centre_eV": -3.48, "lower_mark_eV": -8.9, "upper_mark_eV": -0.8}, "B 2p": {"electrons_per_atom": 2.7, "centre_eV": -3.58, "lower_mark_eV": -8.3, "upper_mark_eV": -1.1}}, "states_at_the_fermi_level_per_eV_per_atom": 0.13, "mean_states_per_eV_per_atom_in_ranges_from_the_fermi_level": {"−1.5 to 0 eV": 0.27, "−0.3 to 0 eV": 0.15, "0 to 0.3 eV": 0.13, "0 to 1.5 eV": 0.13}, "shares_at_the_fermi_level_percent": {"B 2p": 59, "Y 4d": 34, "the rest": 7}, "states_at_the_fermi_level_per_eV_per_atom_of_its_element": {"Y 4d": 0.26, "B 2p": 0.11}}, "structure": {"cell": {"a": 6.055, "b": 11.705, "c": 3.653}, "sites": [["Y", "4g", 0.1277, 0.1504, 0], ["Mg", "4g", 0.1371, 0.4105, 0], ["B", "4h", 0.0289, 0.6933, 0.5], ["B", "4h", 0.114, 0.547, 0.5], ["B", "4h", 0.1321, 0.9701, 0.5], ["B", "4h", 0.2072, 0.8119, 0.5]], "relaxed_in": "r²SCAN", "starting_structure": "a calculated one from the Alexandria database"}, "ground_state": {"method": "r²SCAN", "program": "our DFT code", "energy_above_hull_meV_per_atom": 84, "magnetic_order": "none"}, "notes_on_the_results": {"notes": ["Within 1.5 eV of the Fermi level the density of states, per eV and atom and averaged over about 0.1 eV, is highest (0.48) at −1.45 eV. Within 1.5 eV of the Fermi level it is lowest (0.11) at +0.95 eV."]}, "run_times": {"this_property": ["Our DFT code, r²SCAN single point with density of states (24 atoms, 180 k-points, 1,188-point k-mesh for the density of states): 55 s on 16 vCPUs (Intel Xeon)."]}}